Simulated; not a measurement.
{"material": "amorphous Ti₀.₈Hf₀.₂O₂ on monolayer MoS₂", "family": "amorphous insulators on monolayer channels", "design": {"channel": "MoS2", "host": "Ti", "guest": "Hf", "share": 0.2, "nitrogen": 0}, "what": "one periodic stack of amorphous Ti₀.₈Hf₀.₂O₂ and monolayer MoS₂, with two interfaces", "formula": "Hf8Mo12Ti32H8O84S24", "method": "A stack is periodic, with one perfect trigonal prismatic sheet of 12 formula units between the two faces of a film of the insulator. The film was melted and quenched alone by the learned potential PET-MAD, with every mass set to 25 u, and four hydrogens on each face, which extra anions balance (two H₂O in an oxide). Restraints kept it within 21 Å, the anions apart, and each hydrogen on an anion near its face. That potential, with D3's dispersion, laid the sheet on the film and set the stack's height. Then r²SCAN+rVV10 relaxed its atoms for up to about eight steps at Γ, and r²SCAN at one other k-point lined up the sheet and the film's middle by the potentials at their atoms. The insulator's edges are medians over 6 cells of the glass alone, which PET-MAD quenched and r²SCAN relaxed. They are from PBE0 with 1/ε∞ of exact exchange, in one snapshot of PET-MAD's zero-point and 300 K vibrations. The sheet is cut from the 2H crystal, as r²SCAN+rVV10 relaxes that. Its edges are the free sheet's in HSE06, each moved as spin–orbit coupling moves r²SCAN's. The code is our DFT code, but for the crystal, the spin–orbit shifts and the glass's ε∞, which are VASP's.", "check_against_measurements": {"summary": "This method failed its check, against 20 barriers for holes by photoemission on MoS₂ and WS₂ of one or more layers. A change of insulator was 1.31 eV off (root mean square), where 0.5 was allowed and predicting no change gives 1.28. The values were 1.0 eV off, and the worst, one each of TiO₂ and ZnO, 2.5 eV. Three changes of channel on silica were 0.95 eV off, against 0.57. Six conduction edges by internal photoemission were from 0.4 eV too low to 1.4 eV too high. These figures are from before hydrogen was tethered to the anions in the melt. The channel's gap, which the barrier for electrons subtracts, is unchecked, as are the density, the permittivity and the bonds.", "properties": {}}, "caveats": ["The barriers rest on the dipoles of the film's faces, which the potential and the assumed amount of hydrogen set, and the standard errors leave that out. The potential feels no long-range field, and nothing keeps a film unpolarised. So a stack's barriers are for the film's middle, between faces whose own can differ by 2 eV. An insulator that is grown on a sheet may meet it quite differently, and its screening of the sheet's gap isn't included.", "A stack has a gap if r²SCAN gives it over 0.3 eV at its one k-point. The others are averaged in, and the mean is unsound if they are the majority.", "By our own rule, a cell is partly crystallised if its cations' strongest Bragg peak is over half a perfect crystal's. Glassy ones have 0.15 to 0.4 of it, and some lie between.", "The hybrid's gaps of these glasses can miss those of real films by about 2 eV either way. Silica's is 9.9 eV against a measured 8.9 (Afanas'ev and Stesmans, 2000).", "The quick quench leaves defects in some films, such as molecules of water, or silicon with under four anions."], "against_photoemission": "This very pair wasn't compared. In the check's TiO₂ on monolayer MoS₂, the barrier for holes is within 0.1 eV of one group's measured value. In the check's TiO₂ on multilayer MoS₂, the barrier for holes is 2.49 eV above one group's measured value. Those two groups' measurements conflict by about 2.5 eV, once the calculated change with thickness is allowed for. This design may miss by another amount.", "this_stack": {"electron_barrier_ev": 0.934, "hole_barrier_ev": 1.782, "r2scan_gap_at_one_k_point_ev": 2.141}, "mean_of_all_stacks": {"electron_barrier_ev": 0.654, "hole_barrier_ev": 2.063, "percent_with_a_gap": 100.0}, "partly_crystallised": false, "strongest_bragg_peak_of_the_cations": 0.213, "closest_pair_across_without_hydrogen": {"atoms": "S–O", "angstrom": 2.85}, "hydrogens_on_no_anion": 0, "oxygens_with_two_or_more_hydrogens": 1, "quench_ps": 14.4, "structure_from_learned_potential": {"lattice_angstrom": [[11.0, 0.0, 0.0], [-5.5, 9.526, 0.0], [0.0, 0.0, 25.397]], "sites_fractional": [["Mo", 0.1806, 0.6745, 0.0661], ["S", 0.8484, 0.3428, 0.0047], ["S", 0.8475, 0.3421, 0.127], ["Mo", 0.3468, 0.0079, 0.0659], ["S", 0.0147, 0.676, 0.0051], ["S", 0.0147, 0.676, 0.1274], ["Mo", 0.1802, 0.175, 0.066], ["S", 0.8478, 0.842, 0.005], ["S", 0.8478, 0.8422, 0.1275], ["Mo", 0.347, 0.5079, 0.0662], ["S", 0.0137, 0.1748, 0.0049], ["S", 0.0142, 0.1754, 0.1273], ["Mo", 0.5137, 0.8407, 0.0661], ["S", 0.1808, 0.5083, 0.0049], ["S", 0.1805, 0.5082, 0.1273], ["Mo", 0.5145, 0.3431, 0.0651], ["S", 0.1803, 0.0086, 0.0048], ["S", 0.1812, 0.0094, 0.1273], ["Mo", 0.6812, 0.6755, 0.0662], ["S", 0.346, 0.3417, 0.0047], ["S", 0.3475, 0.3415, 0.1271], ["Mo", 0.8475, 0.0081, 0.0662], ["S", 0.5141, 0.6744, 0.0051], ["S", 0.5139, 0.6747, 0.1274], ["Mo", 0.6818, 0.1751, 0.0655], ["S", 0.3472, 0.8408, 0.0048], ["S", 0.3471, 0.8411, 0.127], ["Mo", 0.8481, 0.5092, 0.0661], ["S", 0.5141, 0.1737, 0.0047], ["S", 0.5163, 0.1783, 0.1255], ["Mo", 0.0143, 0.8423, 0.0663], ["S", 0.6828, 0.5107, 0.0048], ["S", 0.6806, 0.5086, 0.1271], ["Mo", 0.0143, 0.3417, 0.066], ["S", 0.6808, 0.0071, 0.0048], ["S", 0.6803, 0.0084, 0.1271], ["Ti", 0.085, 0.0614, 0.3246], ["O", 0.7233, 0.1222, 0.7323], ["O", 0.8455, 0.6037, 0.3561], ["Ti", 0.4828, 0.6262, 0.3839], ["O", 0.4112, 0.8089, 0.7062], ["O", 0.9386, 0.884, 0.3096], ["O", 0.6275, 0.5398, 0.6243], ["O", 0.1941, 0.0858, 0.2677], ["Ti", 0.5591, 0.6377, 0.7516], ["Ti", 0.554, 0.2419, 0.4875], ["O", 0.3908, 0.5806, 0.6051], ["Ti", 0.07, 0.806, 0.7582], ["O", 0.7076, 0.2537, 0.4615], ["O", 0.6024, 0.2991, 0.7215], ["O", 0.9861, 0.197, 0.511], ["Ti", 0.2076, 0.7838, 0.3497], ["O", 0.2886, 0.5822, 0.8046], ["Ti", 0.7872, 0.4735, 0.763], ["O", 0.8904, 0.2947, 0.6509], ["O", 0.3324, 0.7698, 0.3927], ["O", 0.4395, 0.2303, 0.4321], ["Hf", 0.9867, 0.9884, 0.6524], ["Ti", 0.5579, 0.9924, 0.5798], ["Ti", 0.4942, 0.3451, 0.8386], ["O", 0.5988, 0.3958, 0.5247], ["O", 0.3412, 0.2103, 0.5588], ["O", 0.0792, 0.5741, 0.606], ["Ti", 0.1773, 0.1651, 0.7961], ["O", 0.8591, 0.1303, 0.4164], ["Ti", 0.6819, 0.7656, 0.4756], ["Ti", 0.5356, 0.3595, 0.5937], ["Ti", 0.3124, 0.8787, 0.6732], ["Ti", 0.5316, 0.9214, 0.3468], ["O", 0.2688, 0.2621, 0.859], ["O", 0.6944, 0.579, 0.7396], ["O", 0.5617, 0.0509, 0.6572], ["O", 0.0843, 0.1958, 0.6784], ["O", 0.1388, 0.0459, 0.4934], ["Ti", 0.3801, 0.6186, 0.5277], ["O", 0.1283, 0.8168, 0.2713], ["O", 0.5998, 0.6855, 0.5402], ["Hf", 0.6361, 0.9218, 0.7013], ["O", 0.4086, 0.0484, 0.2191], ["O", 0.6752, 0.4056, 0.8211], ["O", 0.9369, 0.6472, 0.7858], ["O", 0.4698, 0.8453, 0.5269], ["O", 0.7338, 0.124, 0.5662], ["O", 0.4892, 0.0967, 0.5381], ["O", 0.1097, 0.7876, 0.5274], ["O", 0.3986, 0.193, 0.7949], ["O", 0.3135, 0.9506, 0.467], ["Hf", 0.2111, 0.2664, 0.5237], ["Ti", 0.1622, 0.3359, 0.3807], ["Hf", 0.9405, 0.2196, 0.7266], ["Ti", 0.0139, 0.5204, 0.6676], ["O", 0.2299, 0.7854, 0.7833], ["O", 0.6852, 0.649, 0.2794], ["O", 0.7356, 0.9397, 0.4816], ["O", 0.0331, 0.1964, 0.7907], ["O", 0.2804, 0.2803, 0.7395], ["O", 0.4811, 0.2169, 0.3127], ["Ti", 0.9248, 0.2207, 0.5837], ["O", 0.2349, 0.9896, 0.3561], ["O", 0.0178, 0.1949, 0.3267], ["O", 0.0901, 0.7723, 0.4072], ["O", 0.1059, 0.9728, 0.7894], ["O", 0.4894, 0.5131, 0.8163], ["Ti", 0.0324, 0.5827, 0.5302], ["Ti", 0.442, 0.3005, 0.3673], ["Ti", 0.4048, 0.2156, 0.7191], ["O", 0.3837, 0.9099, 0.3077], ["O", 0.3601, 0.4545, 0.5071], ["O", 0.1608, 0.2671, 0.4435], ["Ti", 0.9431, 0.5172, 0.3789], ["Hf", 0.2613, 0.3851, 0.6634], ["Ti", 0.7855, 0.6587, 0.6729], ["O", 0.8491, 0.0061, 0.7026], ["O", 0.8771, 0.8231, 0.4934], ["O", 0.9598, 0.8176, 0.7013], ["O", 0.2607, 0.2454, 0.3519], ["O", 0.1311, 0.4573, 0.7042], ["Hf", 0.9445, 0.0318, 0.4638], ["O", 0.0229, 0.3817, 0.3958], ["O", 0.9189, 0.0583, 0.5946], ["O", 0.3013, 0.5112, 0.3692], ["O", 0.5314, 0.4901, 0.3713], ["O", 0.88, 0.3803, 0.7441], ["O", 0.4788, 0.6952, 0.453], ["O", 0.7079, 0.7432, 0.4023], ["O", 0.5581, 0.9849, 0.4165], ["O", 0.3037, 0.0289, 0.701], ["Hf", 0.9045, 0.3091, 0.4663], ["O", 0.9559, 0.5172, 0.4556], ["O", 0.8141, 0.3428, 0.3516], ["O", 0.1031, 0.9479, 0.5982], ["O", 0.3921, 0.5569, 0.7144], ["O", 0.5383, 0.7627, 0.3335], ["O", 0.3985, 0.3114, 0.6547], ["Ti", 0.9462, 0.7843, 0.5546], ["Ti", 0.8544, 0.1989, 0.3517], ["O", 0.8503, 0.5337, 0.6775], ["O", 0.6981, 0.0574, 0.32], ["Ti", 0.4203, 0.8609, 0.4568], ["O", 0.1543, 0.3273, 0.5907], ["O", 0.3338, 0.9001, 0.6034], ["Ti", 0.2699, 0.6324, 0.7451], ["O", 0.6514, 0.7341, 0.6851], ["O", 0.0291, 0.9979, 0.3996], ["Ti", 0.6942, 0.2349, 0.6788], ["O", 0.5982, 0.8059, 0.7709], ["O", 0.8795, 0.6019, 0.5556], ["O", 0.5099, 0.3187, 0.9081], ["O", 0.0916, 0.6039, 0.3327], ["O", 0.141, 0.715, 0.6965], ["O", 0.6381, 0.2939, 0.6186], ["O", 0.9449, 0.3841, 0.5405], ["O", 0.6052, 0.87, 0.6192], ["Ti", 0.1662, 0.9519, 0.4251], ["Ti", 0.7865, 0.7208, 0.339], ["Ti", 0.343, 0.0583, 0.2832], ["O", 0.8349, 0.7903, 0.6139], ["Ti", 0.5823, 0.689, 0.6115], ["O", 0.2193, 0.6114, 0.5114], ["Hf", 0.2673, 0.9931, 0.5466], ["H", 0.0457, 0.8298, 0.2745], ["H", 0.1059, 0.7419, 0.2468], ["H", 0.6225, 0.6804, 0.2674], ["H", 0.4753, 0.0161, 0.2163], ["H", 0.6045, 0.3526, 0.9203], ["H", 0.4023, 0.5177, 0.8224], ["H", 0.2652, 0.8071, 0.8188], ["H", 0.2295, 0.3026, 0.8823]]}, "structure_after_r2scan": {"lattice_angstrom": [[11.0, 0.0, 0.0], [-5.5, 9.526, 0.0], [0.0, 0.0, 25.397]], "sites_fractional": [["Mo", 0.2725, 0.721, 0.0671], ["S", 0.9398, 0.3881, 0.0057], ["S", 0.9393, 0.3879, 0.1289], ["Mo", 0.4391, 0.0547, 0.0665], ["S", 0.1056, 0.7205, 0.0056], ["S", 0.1061, 0.7218, 0.1286], ["Mo", 0.2726, 0.2214, 0.0668], ["S", 0.9386, 0.8875, 0.0055], ["S", 0.94, 0.8881, 0.1286], ["Mo", 0.4392, 0.5547, 0.068], ["S", 0.1058, 0.2216, 0.0055], ["S", 0.106, 0.2208, 0.1286], ["Mo", 0.6064, 0.888, 0.067], ["S", 0.2731, 0.5543, 0.006], ["S", 0.272, 0.5547, 0.1291], ["Mo", 0.6059, 0.3882, 0.0675], ["S", 0.2725, 0.0549, 0.0049], ["S", 0.272, 0.0545, 0.1274], ["Mo", 0.7727, 0.7211, 0.0673], ["S", 0.4395, 0.3899, 0.0064], ["S", 0.4386, 0.3868, 0.1293], ["Mo", 0.9393, 0.0543, 0.067], ["S", 0.6055, 0.7204, 0.006], ["S", 0.6067, 0.722, 0.129], ["Mo", 0.7735, 0.2214, 0.0671], ["S", 0.4391, 0.8873, 0.0054], ["S", 0.4398, 0.8881, 0.128], ["Mo", 0.939, 0.5543, 0.0673], ["S", 0.6077, 0.2222, 0.006], ["S", 0.6064, 0.2209, 0.1282], ["Mo", 0.1059, 0.888, 0.0666], ["S", 0.7722, 0.5542, 0.0058], ["S", 0.7728, 0.5546, 0.129], ["Mo", 0.106, 0.388, 0.0674], ["S", 0.7729, 0.0545, 0.0056], ["S", 0.773, 0.0545, 0.1286], ["Ti", 0.0721, 0.0578, 0.3215], ["O", 0.6953, 0.1068, 0.7308], ["O", 0.8292, 0.6005, 0.3614], ["Ti", 0.4604, 0.6166, 0.3838], ["O", 0.3821, 0.7926, 0.7063], ["O", 0.9229, 0.8791, 0.3086], ["O", 0.6025, 0.5253, 0.6227], ["O", 0.1801, 0.0823, 0.264], ["Ti", 0.5314, 0.6197, 0.7521], ["Ti", 0.5148, 0.2175, 0.4869], ["O", 0.3669, 0.5674, 0.6054], ["Ti", 0.0415, 0.7879, 0.7568], ["O", 0.6723, 0.2412, 0.4598], ["O", 0.5772, 0.2832, 0.7203], ["O", 0.9624, 0.1882, 0.5089], ["Ti", 0.1836, 0.7846, 0.3487], ["O", 0.2661, 0.5666, 0.8054], ["Ti", 0.7586, 0.4547, 0.7623], ["O", 0.8642, 0.2804, 0.6506], ["O", 0.3095, 0.7688, 0.3917], ["O", 0.3821, 0.1879, 0.4319], ["Hf", 0.9579, 0.9746, 0.6505], ["Ti", 0.5319, 0.976, 0.5795], ["Ti", 0.4656, 0.32, 0.8386], ["O", 0.5622, 0.3753, 0.5218], ["O", 0.312, 0.1944, 0.5587], ["O", 0.0496, 0.5579, 0.606], ["Ti", 0.15, 0.1476, 0.7942], ["O", 0.8359, 0.1207, 0.4156], ["Ti", 0.6581, 0.7592, 0.4755], ["Ti", 0.5085, 0.3456, 0.5921], ["Ti", 0.285, 0.8641, 0.6725], ["Ti", 0.5054, 0.9125, 0.3457], ["O", 0.2425, 0.2486, 0.8562], ["O", 0.6659, 0.561, 0.7387], ["O", 0.5292, 0.0338, 0.6568], ["O", 0.0559, 0.1819, 0.6765], ["O", 0.1142, 0.0348, 0.4933], ["Ti", 0.3538, 0.6063, 0.528], ["O", 0.1012, 0.8009, 0.2691], ["O", 0.5735, 0.6764, 0.5395], ["Hf", 0.6066, 0.9044, 0.7019], ["O", 0.4251, 0.0755, 0.2208], ["O", 0.647, 0.3853, 0.8202], ["O", 0.9072, 0.6312, 0.7851], ["O", 0.4448, 0.8325, 0.5268], ["O", 0.7094, 0.1088, 0.5674], ["O", 0.4647, 0.0852, 0.5409], ["O", 0.0809, 0.7714, 0.528], ["O", 0.3725, 0.1757, 0.7922], ["O", 0.2923, 0.9387, 0.4706], ["Hf", 0.1856, 0.2555, 0.523], ["Ti", 0.1384, 0.3286, 0.3809], ["Hf", 0.9127, 0.2037, 0.7256], ["Ti", 0.9865, 0.5057, 0.6679], ["O", 0.2001, 0.7647, 0.7835], ["O", 0.6547, 0.6353, 0.2891], ["O", 0.7126, 0.9329, 0.4816], ["O", 0.0055, 0.1779, 0.7889], ["O", 0.2523, 0.263, 0.7376], ["O", 0.467, 0.2206, 0.3155], ["Ti", 0.9019, 0.2088, 0.5826], ["O", 0.2172, 0.9937, 0.3506], ["O", 0.9969, 0.1877, 0.3263], ["O", 0.0844, 0.7909, 0.4073], ["O", 0.0801, 0.9553, 0.7881], ["O", 0.4658, 0.4939, 0.8165], ["Ti", 0.0052, 0.5689, 0.5295], ["Ti", 0.4143, 0.2898, 0.3702], ["Ti", 0.3786, 0.2009, 0.7171], ["O", 0.3616, 0.9085, 0.306], ["O", 0.3361, 0.4436, 0.5074], ["O", 0.1428, 0.2559, 0.4424], ["Ti", 0.9216, 0.5047, 0.3793], ["Hf", 0.2347, 0.3721, 0.6626], ["Ti", 0.7588, 0.6443, 0.6732], ["O", 0.8204, 0.9908, 0.7005], ["O", 0.8512, 0.8132, 0.4933], ["O", 0.9314, 0.8007, 0.7001], ["O", 0.2409, 0.2449, 0.3485], ["O", 0.106, 0.4435, 0.7044], ["Hf", 0.9229, 0.0213, 0.4623], ["O", 0.0021, 0.3746, 0.3995], ["O", 0.9018, 0.046, 0.5899], ["O", 0.2789, 0.5047, 0.3693], ["O", 0.5063, 0.4752, 0.3832], ["O", 0.8568, 0.3662, 0.7448], ["O", 0.4544, 0.6864, 0.452], ["O", 0.6896, 0.7446, 0.4015], ["O", 0.5363, 0.9791, 0.4154], ["O", 0.2731, 0.0139, 0.6992], ["Hf", 0.8704, 0.2944, 0.466], ["O", 0.9284, 0.5061, 0.4569], ["O", 0.7966, 0.3336, 0.3498], ["O", 0.0746, 0.9285, 0.5991], ["O", 0.3663, 0.5416, 0.7144], ["O", 0.5081, 0.7529, 0.3333], ["O", 0.373, 0.2994, 0.6535], ["Ti", 0.9173, 0.7682, 0.5542], ["Ti", 0.831, 0.1854, 0.3498], ["O", 0.8224, 0.5166, 0.6773], ["O", 0.6764, 0.0446, 0.3189], ["Ti", 0.3998, 0.8523, 0.4553], ["O", 0.1292, 0.3174, 0.5899], ["O", 0.3055, 0.8804, 0.6028], ["Ti", 0.2437, 0.616, 0.7463], ["O", 0.6237, 0.7174, 0.6851], ["O", 0.0168, 0.9987, 0.3984], ["Ti", 0.666, 0.217, 0.6763], ["O", 0.5711, 0.7892, 0.7709], ["O", 0.8489, 0.5863, 0.5556], ["O", 0.4692, 0.2641, 0.905], ["O", 0.0699, 0.6, 0.3352], ["O", 0.1123, 0.7014, 0.6961], ["O", 0.6118, 0.2806, 0.6172], ["O", 0.9146, 0.368, 0.5401], ["O", 0.5784, 0.8552, 0.6199], ["Ti", 0.1688, 0.9746, 0.4237], ["Ti", 0.7774, 0.7219, 0.3424], ["Ti", 0.3353, 0.065, 0.2815], ["O", 0.8041, 0.7763, 0.6137], ["Ti", 0.5595, 0.6756, 0.6111], ["O", 0.1909, 0.596, 0.5125], ["Hf", 0.2387, 0.9765, 0.5478], ["H", 0.0245, 0.8227, 0.2726], ["H", 0.0647, 0.7148, 0.2494], ["H", 0.6108, 0.6819, 0.2719], ["H", 0.4661, 0.019, 0.2108], ["H", 0.5542, 0.2757, 0.9213], ["H", 0.3813, 0.5004, 0.8244], ["H", 0.2281, 0.7828, 0.8199], ["H", 0.2031, 0.2916, 0.8783]]}, "definitions": "The barrier for holes is the channel's valence edge less the insulator's, and that for electrons is the insulator's conduction edge less the channel's. By our own rule, the glass's valence edge passes over one filled level for every 20 anions, which in oxides usually puts it 0.2 to 0.7 eV under the highest, and with nitrogen can put it further. Its conduction edge passes over up to as many empty levels that are spread over fewer than ten atoms.", "run_times": ["r²SCAN and HSE06 on the channel in our DFT code, 2 runs (3 to 12 atoms): 8 to 30 s each on 16 vCPUs (AMD EPYC, Intel Xeon).", "melt, quench and vibrations of the glass with PET-MAD, 6 runs (105 atoms): 1,801 to 2,863 s each on 4 vCPUs (AMD EPYC).", "r²SCAN relaxation of the glass in our DFT code, 6 runs (105 atoms): 238 to 705 s each on 16 vCPUs (AMD EPYC, Intel Xeon).", "levels of the glass in our DFT code, once with HSE06 and twice with dielectric-dependent PBE0, 6 runs (105 atoms): 349 to 1,155 s each on 16 vCPUs (AMD EPYC, Intel Xeon).", "melt and quench of the film with PET-MAD, 16 runs (132 atoms): 1,575 to 3,360 s each on 4 vCPUs (AMD EPYC).", "relaxation of the sheet on the film with PET-MAD and D3, 16 runs (168 atoms): 433 to 799 s each on 4 vCPUs (AMD EPYC).", "r²SCAN+rVV10 relaxation of the stack in our DFT code, 16 runs (168 atoms): 80 to 182 s each on 16 vCPUs (AMD EPYC, Intel Xeon)."]}